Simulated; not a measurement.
{"formula": "BaSi4O9", "space_group": "P-6c2", "property": "Seebeck coefficient against doping and temperature", "of": {"carriers": "electrons"}, "method": {"name": "Boltzmann equation at a constant relaxation time, on HSE06's bands with spin–orbit coupling, as our own script fitted them to its levels and r²SCAN's", "program": "The DFT code and BoltzTraP2 26.3.1", "known_error": "In our only tests with gaps over 1 eV in r²SCAN, on three oxides and TiCoSb, whose gaps reach 2.2 eV, it fell short of all 14 measured coefficients, typically by a third. Our checks add no k-points between the lines that a note describes, so a value can occasionally be off by several times what they show, above all where many bands cross near an edge, as in a supercell."}, "notes": ["Each mass is that of one parabolic band with as many electrons and the same conductivity or Seebeck coefficient.", "The values without an axis are for grains of all orientations side by side.", "While one sign of carrier conducts, the coefficient depends on how the relaxation time changes with energy, and not on its length. The second set of values has scattering in proportion to the density of states, which in doped crystals missed measurements by more, nearly always falling short, and sometimes had the wrong sign.", "The highest power factor is sought among the dopings of 10¹⁷ to 10²¹ per cm³ that give the coefficient the carriers' own sign, and leave the Fermi level within 0.5 eV of the gap.", "Doping only moves the Fermi level in the static crystal's bands, which is crude at 10²¹ per cm³. Phonon drag and polarons are left out, and whether the crystal can be so doped or so heated isn't calculated.", "The remaining notes are on the crystal's structure and ground state.", "The gap in r²SCAN is typically 20 to 30% too narrow, by our tests."], "values": {"net_doping_per_cm3": [1e+18, 1e+19, 1e+20, 1e+21], "seebeck_coefficient_microvolt_per_K": {"300 K": [-430, -238, -84, -26], "600 K": [-524, -328, -150, -54], "900 K": [-583, -386, -200, -79]}, "seebeck_coefficient_with_scattering_by_density_of_states_microvolt_per_K": {"300 K": [-382, -192, -51, 9], "600 K": [-469, -273, -99, 2], "900 K": [-520, -323, -137, -19]}, "seebeck_coefficient_by_axis_microvolt_per_K": {"a": {"300 K": [-427, -235, -80, -9], "600 K": [-516, -319, -139, -16], "900 K": [-566, -368, -179, -26]}, "c": {"300 K": [-433, -241, -89, -36], "600 K": [-533, -337, -160, -72], "900 K": [-600, -403, -219, -103]}}, "conductivity_over_relaxation_time_1e18_per_ohm_m_s": {"300 K": [0.046, 0.46, 4.3, 30], "600 K": [0.043, 0.43, 4.1, 29], "900 K": [0.04, 0.4, 3.8, 28]}, "conductivity_over_relaxation_time_by_axis_1e18_per_ohm_m_s": {"a": {"300 K": [0.037, 0.36, 3.3, 16], "600 K": [0.033, 0.33, 3.0, 14], "900 K": [0.029, 0.29, 2.7, 13]}, "c": {"300 K": [0.064, 0.64, 6.3, 59], "600 K": [0.063, 0.63, 6.2, 58], "900 K": [0.062, 0.62, 6.1, 58]}}, "fermi_level_above_the_conduction_band_bottom_eV": {"300 K": [-0.06, 0.0, 0.12, 0.45], "600 K": [-0.18, -0.06, 0.1, 0.43], "900 K": [-0.33, -0.15, 0.06, 0.41]}, "conductivity_mass_in_electron_masses": {"300 K": [0.61, 0.62, 0.66, 0.94], "600 K": [0.65, 0.66, 0.69, 0.97], "900 K": [0.7, 0.71, 0.74, 1.0]}, "seebeck_mass_in_electron_masses": {"300 K": [0.61, 0.61, 0.64, 0.88], "600 K": [0.63, 0.64, 0.66, 0.91], "900 K": [0.67, 0.67, 0.69, 0.92]}, "highest_power_factor_over_relaxation_time_1e10_W_per_m_K2_s": {"300 K": 3.3, "600 K": 9.2, "900 K": null}, "doping_at_that_power_factor_per_cm3": {"300 K": 4e+19, "600 K": 1e+20, "900 K": null}, "seebeck_coefficient_at_that_power_factor_microvolt_per_K": {"300 K": -129, "600 K": -130, "900 K": null}, "gap_of_these_bands_eV": 6.19}, "structure": {"cell": {"a": 6.511, "c": 9.376}, "sites": [["Ba", "2a", 0, 0, 0], ["Si", "2c", "1/3", "2/3", 0], ["Si", "6k", 0.4544, 0.0328, 0.25], ["O", "6k", 0.4024, 0.2567, 0.25], ["O", "12l", 0.1103, 0.4395, 0.107]], "relaxed_in": "r²SCAN", "starting_structure": "a calculated one from the Materials Project"}, "ground_state": {"method": "r²SCAN", "program": "dft", "energy_above_hull_meV_per_atom": 9, "magnetic_order": "none"}, "notes_on_the_results": {"notes": ["The bands are r²SCAN's, corrected by a fit to HSE06's own levels at 36 k-points. Near the edges the fit misses a point that is left out of it by about 1 meV, on average.", "The bands have a gap of 6.19 eV, against a gap of 5.05 eV in r²SCAN with spin–orbit coupling.", "Within 0.3 eV of their bottom, the conduction bands have minima at Γ (one valley).", "The sums count the calculated bands' states within 1.2 eV of the band edges, with BoltzTraP2's limit on the Fermi function's argument (fd._FD_XMAX) set to 60. For the second set, our script finds the mean squared velocity at each energy in bins of 0.005 meV, on up to eight randomly shifted k-meshes.", "BoltzTraP2 interpolated the bands from 207 k-points that symmetry leaves distinct, and misses further points near the edges by about 1 meV. The crystal's lattice planes lie up to 9.4 Å apart, so each k-point near a band edge was put on a line of 16 across the zone, at right angles to those planes. As a check, the sums were repeated with lines of half as many, and with a Fourier series that is smoother from one line to the next, each time with other random shifts. That changes the given tables of Seebeck coefficients and conductivities by 3% or less, with a coefficient's size taken as at least 86 μV/K and at most 500. Any that it changes by over 5%, or doesn't give, is null, as is an axis's coefficient wherever its conductivity is. So is any mass or power factor that rests on one, or itself changes by over 10%, or whose best doping isn't settled."]}, "run_times": {"this_property": ["r²SCAN+SOC single point with band energies, 7 runs (28 atoms, 48 k-points): from 39 s (bands at 13 k-points) to 3.8 min (bands at 51 k-points) on 16 vCPUs, summing to 14 min.", "Gaussian-process model of a hybrid's correction to the bands, 3 runs: 1 to 2 s each on 4 vCPUs (AMD EPYC), summing to 5 s.", "HSE06+SOC single point with band energies, 4 runs (28 atoms, 18 k-points, light settings): from 2.9 min (bands at 6 k-points) to 20 min (bands at 9 k-points) on 32 vCPUs (AMD EPYC), summing to 34 min.", "BoltzTraP2, band interpolation and Boltzmann transport, 3 runs (28 atoms, 18 bands): from 35 s (139 irreducible k-points) to 40 s (207 irreducible k-points) on 4 vCPUs (AMD EPYC), summing to 1.9 min.", "BoltzTraP2, band interpolation and search for valleys (28 atoms, 18 bands, 90 irreducible k-points): 4 s on 4 vCPUs (AMD EPYC).", "Together these used 22 vCPU-hours."]}}